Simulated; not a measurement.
{"formula": "HgP2", "space_group": "R3m", "property": "dielectric response", "method": {"name": "r²SCAN perturbation theory for the field, and r²SCAN+rVV10 finite displacements for the vibrations, at 0 K", "program": "dft", "known_error": "In our tests against measurements, in r²SCAN, electronic permittivities of main-group and closed-shell compounds were typically 4% too high (65 crystals), and static ones under 20 were 4% off (85, mostly measured at room temperature)."}, "notes": ["In our tests on crystals that have gaps under 1.5 eV and no Pb or Bi, the electronic permittivity was up to 40% off.", "The indices and the reflectance, at normal incidence, hold well below the gap and above the vibrations, and the polarisability is by Clausius and Mossotti's relation. A single permittivity is a mean over directions, and the single index and the reflectance follow from the mean electronic permittivity. The principal indices are listed lowest first, and the birefringence is their spread.", "Tensors have x along a and y in the plane of a and b, and a Born tensor is that of the atom at its site's listed position, with a row for each direction of the field. An element's sites are numbered in the structure's order.", "The listed frequencies are harmonic, at Γ and transverse, with each degenerate set given once. Stability away from Γ wasn't calculated.", "The static permittivity is for a cell that keeps its shape, so it leaves out any part from a piezoelectric strain.", "The values leave out spin–orbit coupling.", "The remaining notes are on the crystal's structure and ground state.", "Without spin–orbit coupling, a narrow gap in r²SCAN+rVV10 of a compound of Sb, Te, Hg or Tl can be too wide as well as too narrow."], "caution": "Some of these results are doubtful; see the notes after them.", "values": {"static_permittivity": 17.7, "electronic_permittivity": 16.8, "ionic_permittivity": 0.93, "refractive_index": 4.1, "principal_refractive_indices": [3.324, 4.433, 4.433], "birefringence": 1.108, "reflectance_below_the_gap": 0.369, "electronic_polarisability_Å3_per_formula_unit": 13.7, "static_permittivity_tensor": [[21.0, 0, 0], [0, 21.0, 0], [0, 0, 11.1]], "electronic_permittivity_tensor": [[19.6, 0, 0], [0, 19.6, 0], [0, 0, 11.1]], "born_charges_e": [{"site": "Hg", "mean": 0.11, "tensor": [[0.23, 0, 0], [0, 0.23, 0], [0, 0, -0.13]]}, {"site": "P1", "mean": 0.0, "tensor": [[0.01, 0, 0], [0, 0.01, 0], [0, 0, -0.03]]}, {"site": "P2", "mean": -0.11, "tensor": [[-0.25, 0, 0], [0, -0.25, 0], [0, 0, 0.16]]}], "infrared_active_frequencies_cm-1": [25, 64, 435, 539], "permittivity_that_each_adds": [0.9, 0.02, 0.0, 0.0], "other_optical_frequencies_cm-1": [], "highest_polar_longitudinal_frequency_cm-1": 539}, "structure": {"cell": {"a": 3.263, "c": 22.164}, "sites": [["Hg", "3a", 0, 0, 0], ["P", "3a", 0, 0, 0.1975], ["P", "3a", 0, 0, 0.4753]], "relaxed_in": "r²SCAN+rVV10", "starting_structure": "a calculated one from the Alexandria database"}, "ground_state": {"method": "r²SCAN+rVV10", "program": "dft", "energy_above_hull_meV_per_atom": 41, "magnetic_order": "none"}, "notes_on_the_results": {"notes": ["The least direct gap is only 0.93 eV in r²SCAN+rVV10, whose gaps are usually too narrow, so the electronic permittivity and the figures that grow with it may be too large. In our tests r²SCAN's ε∞ was 7% above measurement in GaAs, but 29% in Cu₂O, whose band edge has d states.", "Of the 0.93 that the ions add to the mean permittivity, 0.90 comes from the vibration at 25 cm⁻¹ (kinetic energy 76% P and 24% Hg). The polar vibrations' mean frequency, weighted by what each adds and taken over inverse squares, is 25 cm⁻¹.", "The lowest optical vibration's kinetic energy is 76% P and 24% Hg, and the highest one's 100% P.", "The remaining notes are on the crystal's structure and ground state.", "Another structure of this formula, one built by analogy with a form of CdP₂, in space group Pna2_1, lies 37 meV per atom below the crystal."]}, "run_times": {"this_property": ["r²SCAN+rVV10 finite-difference Γ-point phonons with their ground state (3 atoms, 432 k-points): 14 s on 16 vCPUs (AMD EPYC).", "r²SCAN DFPT permittivity and Born charges with their ground state (3 atoms, 432 k-points, 4,000-point k-mesh for the density and further k-points of its own for the field's response): 1.9 min on 4 vCPUs (AMD EPYC).", "Together these used 12 vCPU-minutes."]}}